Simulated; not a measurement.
{"formula": "TcC3O3Cl", "space_group": "I-43m", "property": "band gap under pressure", "method": {"name": "r²SCAN+rVV10, from cells of slightly less and more volume with the shape and atoms relaxed, at 0 K", "program": "dft", "known_error": "In our tests of r²SCAN on nine mostly stiff crystals without moments, the gap's dE/d ln V was on average 1.0 eV from the measured one and its dE/dP 7 meV per GPa, though a soft crystal's error per GPa can be many times that."}, "notes": ["Its molecules, chains or layers are only weakly bound to one another, so the modulus, and any slope per GPa, is rough.", "The remaining notes are on the crystal's structure and ground state.", "In a crystal of molecules, the gap in r²SCAN+rVV10 was typically 35 to 45% narrower than by G₀W₀ in our tests."], "caution": "Some of these results are doubtful; see the notes after them.", "values": {"gap_slope_with_pressure_meV_per_GPa": -35.0, "gap_slope_with_log_volume_eV": 0.51, "least_direct_gap_slope_with_log_volume_eV": 0.51, "hydrostatic_bulk_modulus_GPa": 14.7}, "structure": {"cell": {"a": 10.113}, "sites": [["Tc", "8c", 0.1349, 0.1349, 0.1349], ["C", "24g", 0.1368, 0.1368, 0.3216], ["O", "24g", 0.1387, 0.1387, 0.435], ["Cl", "8c", 0.382, 0.382, 0.382]], "relaxed_in": "r²SCAN+rVV10", "starting_structure": "a calculated one from the Materials Cloud three-dimensional crystals database, as copied in the data set Massive Atomic Diversity"}, "ground_state": {"method": "r²SCAN+rVV10", "program": "dft", "energy_above_hull_meV_per_atom": 131, "band_gap_eV": 3.33, "magnetic_order": "none"}, "notes_on_the_results": {"notes": ["With 2% less and more volume (steps of 0.02 in ln V), and the shape and atoms relaxed, the pressure changes by +0.32 and −0.27 GPa, which is a bulk modulus of 14.7 GPa.", "The r²SCAN+rVV10 gap changes by −11 meV when squeezed and by +10 meV when stretched, so dE/d ln V is 0.51 eV and dE/dP is −35.0 meV per GPa.", "The gap stays direct, so the least direct gap has nearly the same slope.", "A slope of under 1 eV in the volume is within the method's error, so even its sign is unsure."]}, "run_times": {"this_property": ["r²SCAN+rVV10 relaxation in a fixed cell, 3 runs (32 atoms, 5×5×5 k-mesh): from 21 s (1 step) to 52 s (6 steps) on 16 vCPUs (Intel Xeon), summing to 1.7 min.", "r²SCAN+rVV10 single point with band energies, 3 runs (32 atoms, 3×3×3 k-mesh, bands at 8 k-points): 4 to 8 s each on 16 vCPUs, summing to 17 s.", "Together these used 32 vCPU-minutes."]}}